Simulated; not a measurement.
{"formula": "LaY(PO4)2", "space_group": "P-3m1", "property": "band gap", "method": {"name": "HSE06, without phonons or spin–orbit coupling, but for the values that name the coupling", "program": "dft"}, "values": {"band_gap_eV": 6.09, "gap_type": "direct", "valence_top_at": "Γ", "conduction_bottom_at": "Γ", "least_direct_gap_eV": 6.09, "band_gap_with_spin_orbit_eV": 6.08}, "structure": {"cell": {"a": 5.247, "c": 7.218}, "sites": [["La", "1a", 0, 0, 0], ["Y", "1b", 0, 0, 0.5], ["P", "2d", "1/3", "2/3", 0.2096], ["O", "2d", "1/3", "2/3", 0.9989], ["O", "6i", 0.1741, 0.8259, 0.2825]], "relaxed_in": "r²SCAN", "starting_structure": "a calculated one from the Alexandria database"}, "ground_state": {"method": "r²SCAN", "program": "dft", "energy_above_hull_meV_per_atom": 111, "band_gap_eV": 4.66, "magnetic_order": "none"}, "notes_on_the_results": {"notes": ["The gap with spin–orbit coupling is HSE06's, less the 0.01 eV that the coupling takes from the gap in r²SCAN on this structure."], "on_the_method": {"known_error": "In our tests on 19 crystals other than halides to which it gave over 6 eV, HSE06 missed the measured gap, mostly an edge of absorption, by 0.65 eV on average, and was usually too narrow."}}, "run_times": {"this_property": ["HSE06 single point with band energies (12 atoms, 36 k-points, bands at 3 k-points): 11 s on 16 vCPUs (AMD EPYC).", "r²SCAN+SOC single point with band energies (12 atoms, 72 k-points, with a search for the band edges over many further k-points): 8 s on 16 vCPUs (AMD EPYC).", "Together these used 5.1 vCPU-minutes.", "Of these, the runs added for a study of the band edges with spin–orbit coupling (methods run: r²SCAN+SOC) used 2.1 vCPU-minutes.", "A calculation may also rest on runs that weren't added for it."]}}